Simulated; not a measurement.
{"formula": "La3Ir2Pt2Ge4", "space_group": "Immm", "property": "orbital make-up of the electronic states", "method": {"name": "r²SCAN, with Löwdin's projections of the states", "program": "our DFT code", "known_error": "In our tests on 61 crystals, our DFT code and VASP agreed within 0.05 eV on a centre and 1 point on a share nine times in ten, but another choice of orbitals often changes a share by 10 to 60% of itself, and typically moves a centre by 0.1 eV, or by 0.3 for an early metal's d and 0.7 for a metal's p."}, "notes": ["Our DFT code projects the states on free atoms' orbitals, made orthogonal by Löwdin's method, and our own script averages over energy, so counts and shares are approximate.", "A shell's centre is the mean energy of the middle 80% of its filled states, over all its element's atoms, and its marks are the means around their 10% and 90% points. Its count includes its share of the bonds, so a formally empty shell has one too.", "Energies are from the Fermi level, and states are counted down to −12 eV, or −17 for La 5d, Ge 4s and Ge 4p. A shell may have gaps between its marks, so its centre is a mean and needn't be a level. Weight in a distant band can pull a mark far out, and the centre too.", "Densities of states are of both spins, and are converged to about 5%, except beside narrow peaks and in dips. Those at the Fermi level are averaged over about 0.1 eV, so beside a steep edge they take in its tail.", "The rest of the states lies in shells that aren't named, such as most elements' outer s, or in no orbital, as between the atoms. Most metals' empty p shells aren't projected on, so their neighbours' counts and shares take in part of that weight.", "The d shell of La is wide enough to take in part of the neighbours' states, so its weight in the filled states and at the Fermi level can be too high.", "The f shell of La is empty in the free atom, so its count is mixed in from other states, and its weight in the filled states and at the Fermi level depends much on the projection.", "These states are calculated without spin–orbit coupling, which would split Ir 5d and Pt 5d."], "structure": {"cell": {"a": 4.194, "b": 4.314, "c": 25.332}, "sites": [["La", "2a", 0, 0, 0], ["La", "4j", 0.5, 0, 0.3532], ["Ir", "4i", 0, 0, 0.2498], ["Pt", "4j", 0.5, 0, 0.0992], ["Ge", "4i", 0, 0, 0.4503], ["Ge", "4j", 0.5, 0, 0.1981]], "relaxed_in": "r²SCAN", "starting_structure": "a calculated one from the Open Quantum Materials Database"}, "values": {"filled_shells": {"La 5d": {"electrons_per_atom": 2.0, "centre_eV": -2.83, "lower_mark_eV": -7.8, "upper_mark_eV": -0.4}, "La 4f": {"electrons_per_atom": 0.2, "centre_eV": -2.06, "lower_mark_eV": -5.0, "upper_mark_eV": -0.3}, "Ir 5d": {"electrons_per_atom": 8.0, "centre_eV": -3.23, "lower_mark_eV": -5.5, "upper_mark_eV": -1.5}, "Pt 5d": {"electrons_per_atom": 9.0, "centre_eV": -3.59, "lower_mark_eV": -4.9, "upper_mark_eV": -2.1}, "Ge 4s": {"electrons_per_atom": 1.3, "centre_eV": -9.22, "lower_mark_eV": -10.5, "upper_mark_eV": -3.9}, "Ge 4p": {"electrons_per_atom": 2.9, "centre_eV": -3.42, "lower_mark_eV": -6.1, "upper_mark_eV": -0.7}}, "states_at_the_fermi_level_per_eV_per_atom": 0.55, "mean_states_per_eV_per_atom_in_ranges_from_the_fermi_level": {"−1.5 to 0 eV": 0.52, "−0.3 to 0 eV": 0.46, "0 to 0.3 eV": 0.56, "0 to 1.5 eV": 0.51}, "shares_at_the_fermi_level_percent": {"La 5d": 39, "Ge 4p": 28, "Ir 5d": 10, "Pt 5d": 8, "La 4f": 5, "Ge 4s": 1, "the rest": 9}, "states_at_the_fermi_level_per_eV_per_atom_of_its_element": {"La 5d": 0.79, "La 4f": 0.092, "Ir 5d": 0.3, "Pt 5d": 0.25, "Ge 4s": 0.021, "Ge 4p": 0.43}}, "ground_state": {"method": "r²SCAN", "program": "our DFT code", "energy_above_hull_meV_per_atom": 0, "magnetic_order": "none"}, "notes_on_the_results": {"notes": ["Within 1.5 eV of the Fermi level the density of states, per eV and atom and averaged over about 0.1 eV, is highest (0.81) at +0.90 eV. Within 1.5 eV of the Fermi level it is lowest (0.29) at +1.35 eV."]}, "run_times": {"this_property": ["Our DFT code, r²SCAN single point with density of states (11 atoms, 9×9×9 k-mesh, 16×16×16 k-mesh for the density of states): 50 s on 16 vCPUs (AMD EPYC)."]}}